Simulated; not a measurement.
{"guest": "Ag", "face": "IrAl(110)", "about": "Ag in place of Ir, from the face inwards. That bears on whether it gathers at the face of a growing film of IrAl, or is buried in it. The face was cut from the crystal with a = 3.01 Å, with Al and Ir outermost.", "method": "Plane-wave PAW DFT in VASP 6.6.1, with its usual datasets at 450 eV. rev-vdW-DF2 made the structures, from the proposals of the learned potential PET-MAD. RPBE, BEEF-vdW and r²SCAN+rVV10 are single points on those, with all lengths scaled to each one's own lattice. The face is an ideal one, in a small cell with no other defect, and energies are electronic unless they say otherwise. The slab is Al24Ir24, 10.8 Å thick with its lowest 16 atoms held, in a cell of 0.51 nm² by 24.1 Å. Its k-mesh is 3×3 for structures and 5×5 for energies, which are extrapolated from a Gaussian smearing of 0.2 eV, and have a dipole correction. The slab's runs have no spin, and each state was tested for a magnet from one start in rev-vdW-DF2. Against rev-vdW-DF2's, lengths are +0.8% in RPBE, +0.5% in BEEF-vdW, -0.5% in r²SCAN+rVV10. The guest is counted from solid Ag, and the atom that it replaces from solid Ir, which needn't be in equilibrium with this compound.", "search": "One Ir atom was replaced in each of 3 of its planes. At each site, PET-MAD relaxed 32 starts up to 1.5 Å off the site, and DFT the lowest one or two that stayed within 2.4 Å of it and left the other atoms on theirs. Any structure in which whole planes of the film had slid was set aside, even if lower, since these values are for the unfaulted film. The guest may be lower between the atoms, on top of the face, or where a neighbour has filled the site, none of which is sought here, and nor is any barrier.", "known_errors": ["Our check against measurements, mostly quoted ones, had only lone atoms in pure metals, with no halogen and only two on a lattice site. It added the interstitials' zero-point energies. For the deepest H's energy against the enthalpy of solution in the bulk, in 14 cases (H), rev-vdW-DF2 was off by a mean 0.11 eV (24% of their mean size), and by 21% in the changes between them, which met our mark. The first figure is 42% in RPBE, 52% in BEEF-vdW and 23% in r²SCAN+rVV10. For the face's state against the deepest, beside the enthalpy of segregation, in 15 cases (C, S, Si and H), rev-vdW-DF2 was off by a mean 0.29 eV (23% of their mean size), and by 56% in the changes between them, which missed our mark. The first figure is 25% in RPBE, 25% in BEEF-vdW and 30% in r²SCAN+rVV10. Those on a lattice site were off by 0.70 eV (50%) and 0.75 eV (79%), against measurements that we had marked beforehand as weak.", "In random samples, the differences between a case's states and tops moved by a mean 0.01 eV (1% of their mean size) and at most 0.10 eV, in 174 cases, with two more k-points each way in rev-vdW-DF2. Lone atoms' formation energies then moved by a mean 0.01 eV (1% of their mean size) and at most 0.14 eV, in 171 cases. The Bader charges' grid wasn't tested.", "Our DFT code, a second code with its own datasets, differed on the energies between states and tops by a mean 0.02 eV (1% of their mean size) and at most 0.14 eV, in 122 cases, and in r²SCAN+rVV10 by a mean 0.02 eV (1% of their mean size) and at most 0.15 eV, in 122 cases. It didn't repeat the formation energies.", "On lattice sites, a larger slab moved those differences in rev-vdW-DF2 by a mean 0.11 eV (13% of their mean size) and at most 0.53 eV, in 18 cases, and the formation energies by a mean 0.09 eV (5% of their mean size) and at most 0.59 eV, in 20 cases.", "Between the atoms, a larger slab moved those differences in rev-vdW-DF2 by a mean 0.08 eV (4% of their mean size) and at most 0.37 eV, in 9 cases, and the formation energies by a mean 0.05 eV (4% of their mean size) and at most 0.20 eV, in 9 cases.", "With three times the starts, on the same potential, 1 of 119 states and 1 of 15 tops were new or over 0.05 eV lower."], "sites": [{"site_under_the_outermost_atoms_Å": 0.3, "the_guest_lies": "in the site", "formation_energy_eV": {"rev-vdW-DF2": 0.66, "RPBE": 0.75, "BEEF-vdW": 0.84, "r²SCAN+rVV10": 0.89, "range": "0.23 eV, 29% of their mean size", "signs": "agree"}, "energy_over_that_at_4.4_Å_eV": {"rev-vdW-DF2": -1.5, "RPBE": -1.49, "BEEF-vdW": -1.52, "r²SCAN+rVV10": -1.61, "range": "0.12 eV, 8% of their mean size", "signs": "agree"}, "in_rev-vdW-DF2": {"move_off_the_site_Å": 0.34, "height_over_the_clean_face's_outermost_atoms_Å": 0.09, "nearest_neighbours_Å": {"Al": [2.71, 2.71, 2.71, 2.71, 2.77, 2.77], "Ir": [2.94, 2.94, 3.18, 3.18]}, "bader_charge_e": -0.65, "largest_move_of_a_film_atom_Å": 0.11, "it_and_its_neighbours_Å": "Ag 0.00 0.00 0.09; Al 2.56 0.90 -0.01; Al -0.01 2.71 -0.01; Al 0.00 -2.71 -0.01; Al -2.56 -0.90 -0.01; Al -1.22 0.86 -2.24; Al 1.22 -0.86 -2.24; Ir 2.39 -1.69 -0.24; Ir -2.39 1.69 -0.24; Ir -1.21 -1.71 -2.31; Ir 1.21 1.71 -2.31"}}, {"site_under_the_outermost_atoms_Å": 2.3, "the_guest_lies": "in the site", "formation_energy_eV": {"rev-vdW-DF2": 1.58, "RPBE": 1.69, "BEEF-vdW": 1.8, "r²SCAN+rVV10": 1.87, "range": "0.29 eV, 17% of their mean size", "signs": "agree"}, "energy_over_that_at_4.4_Å_eV": {"rev-vdW-DF2": -0.58, "RPBE": -0.55, "BEEF-vdW": -0.56, "r²SCAN+rVV10": -0.63, "range": "0.08 eV, 14% of their mean size", "signs": "agree"}, "in_rev-vdW-DF2": {"move_off_the_site_Å": 0.13, "height_over_the_clean_face's_outermost_atoms_Å": -2.22, "nearest_neighbours_Å": {"Al": [2.66, 2.66, 2.66, 2.66, 2.67, 2.67, 2.86, 2.86], "Ir": [2.92, 2.92, 2.96, 2.96, 3.04, 3.04]}, "bader_charge_e": -0.68, "largest_move_of_a_film_atom_Å": 0.2, "it_and_its_neighbours_Å": "Ag 0.00 0.00 -2.22; Al 0.01 2.66 -2.22; Al 2.51 0.90 -2.22; Al -2.51 -0.90 -2.22; Al -0.01 -2.66 -2.22; Al 1.23 -0.88 -4.42; Al -1.24 0.87 -4.42; Al -1.26 0.89 0.19; Al 1.26 -0.89 0.19; Ir -1.23 -1.74 -0.22; Ir 1.23 1.74 -0.22; Ir -2.42 1.71 -2.33; Ir 2.42 -1.71 -2.33; Ir 1.22 1.73 -4.40; Ir -1.22 -1.73 -4.40"}}, {"site_under_the_outermost_atoms_Å": 4.4, "the_guest_lies": "in the site", "formation_energy_eV": {"rev-vdW-DF2": 2.16, "RPBE": 2.23, "BEEF-vdW": 2.36, "r²SCAN+rVV10": 2.49, "range": "0.33 eV, 14% of their mean size", "signs": "agree"}, "in_rev-vdW-DF2": {"move_off_the_site_Å": 0.05, "height_over_the_clean_face's_outermost_atoms_Å": -4.38, "nearest_neighbours_Å": {"Al": [2.65, 2.65, 2.65, 2.65, 2.67, 2.67, 2.7, 2.7], "Ir": [2.97, 2.97, 2.98, 2.98, 3.02, 3.02]}, "bader_charge_e": -0.82, "largest_move_of_a_film_atom_Å": 0.09, "it_and_its_neighbours_Å": "Ag 0.00 0.00 -4.38; Al 2.49 0.89 -4.37; Al 0.01 2.65 -4.37; Al -2.49 -0.89 -4.37; Al -0.01 -2.65 -4.37; Al 1.24 -0.88 -6.57; Al -1.24 0.88 -6.57; Al -1.25 0.89 -2.16; Al 1.25 -0.89 -2.16; Ir 1.23 1.74 -2.31; Ir -1.23 -1.74 -2.31; Ir 2.43 -1.72 -4.41; Ir -2.43 1.72 -4.41; Ir 1.23 1.74 -6.51; Ir -1.23 -1.74 -6.51"}}], "run_times": ["rev-vdW-DF2 single points on a crystal at several volumes in VASP, 3 runs (1 to 2 atoms): 347 to 395 s each on 16 vCPUs (AMD EPYC).", "RPBE single points on a crystal at several volumes in VASP, 3 runs (1 to 2 atoms): 24 to 35 s each on 16 vCPUs (AMD EPYC).", "BEEF-vdW single points on a crystal at several volumes in VASP, 3 runs (1 to 2 atoms): 226 to 438 s each on 16 vCPUs (AMD EPYC, Intel Xeon).", "r²SCAN+rVV10 single points on a crystal at several volumes in VASP, 3 runs (1 to 2 atoms): 80 to 118 s each on 16 vCPUs (AMD EPYC).", "a search with the learned potential PET-MAD, 4 runs (48 atoms): 32 to 47 s each on 16 vCPUs (AMD EPYC).", "rev-vdW-DF2 relaxation of a slab in VASP, with the learned potential PET-MAD choosing the steps, 5 runs (48 atoms): 337 to 588 s each on 16 vCPUs (AMD EPYC, Intel Xeon).", "rev-vdW-DF2 single point on a slab in VASP, with Bader's charges by critic2, 4 runs (48 atoms): 278 to 340 s each on 16 vCPUs (AMD EPYC, Intel Xeon).", "RPBE, BEEF-vdW and r²SCAN+rVV10 single points on a slab in VASP, 4 runs (48 atoms): 1,224 to 2,227 s each on 16 vCPUs (AMD EPYC).", "rev-vdW-DF2 test for spin in VASP, 4 runs (48 atoms): 464 to 1,141 s each on 16 vCPUs (AMD EPYC, Intel Xeon)."]}